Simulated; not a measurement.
{"formula": "CuSCN", "space_group": "Pbca", "property": "a calculation that gave no result", "of": "the paramagnet's gap, local moments and mass enhancement, from its d electrons' repulsion", "method": {"name": "DFT+DMFT, starting from the crystal as relaxed in r²SCAN", "program": "Quantum ESPRESSO 7.5", "settings": {"double_counting": "fixed", "bands": "pbesol", "kelvin": 600, "anion_u": true}, "in_general": "Dynamical mean-field theory solves open d shells' density–density repulsion by quantum Monte Carlo, without magnetic order, spin–orbit coupling or correlations between atoms. It starts from DFT, with a fixed U lowering anions' p levels. U is from linear response (±0.5 eV), and J 70% of the atom's. Gaps are mostly within 1 eV of measurement (Fe₂O₃'s is nearly doubled), γ within about threefold. Some Mott insulators stay metallic. This calculation starts from PBEsol's bands. In our tests its gaps on r²SCAN's and PBEsol's bands differed by up to about 0.8 eV, either way. On r²SCAN's its γ was lower in 9 of 10 metals, typically by 15%, and so further below measurement in 8. On r²SCAN's bands over a third of the high-spin oxides of Mn, Fe and Co didn't settle, and so got no values. On PBEsol's, the fluoride MnF₂'s gap is 2 to 4 eV too narrow. Quantum ESPRESSO gives the bands and U. TRIQS gives the orbitals and lattice sums, and w2dynamics the Monte Carlo, which TRIQS repeats. Our own scripts run the loop, fit the self-energy, and derive gaps, masses and γ."}, "notes": ["Its times may leave out other runs that it had begun."], "structure": {"cell": {"a": 6.581, "b": 10.969, "c": 7.146}, "sites": [["Cu", "8c", 0.1411, 0.1858, 0.1534], ["C", "8c", 0.1379, 0.5755, 0.7956], ["N", "8c", 0.1186, 0.0221, 0.2336], ["S", "8c", 0.1698, 0.7149, 0.8814]], "relaxed_in": "r²SCAN", "starting_structure": "a calculated one from the Materials Project"}, "notes_on_the_results": {"notes": ["In PBEsol without spin, the d shell of Cu has under 0.25 states in the nearest 1.5 eV of the filled bands or of the empty ones. That is this method's cut-off, so it finds no open shell to correlate."]}, "run_times": {"this_calculation": ["Quantum ESPRESSO, PBEsol ground state with its orbital projections (32 atoms): 1.7 min on 16 vCPUs (AMD EPYC)."]}}